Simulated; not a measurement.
{"series": "Crystals of M(C13H30N3S)(Me)2 (C13H30N3S is CC(C)(C)N=S(C)(=NC(C)(C)C)[N-]C(C)(C)C; Me is [CH3-])", "what_changes": "the metal M, or the crystal's form", "about": "These values are gathered from the members' own records, and the series may have further members that aren't given here. A pair of members is compared in the methods that have both. The methods disagree on it if two put it in opposite orders, each by more than any stated margin, and it's otherwise too close to tell if one is within that margin. Signs are counted likewise. A percentage is null where the mean size is within the margin. Agreement between methods doesn't show that they're right.", "quantities": [{"quantity": "the static energy of sublimation, in kJ/mol", "methods_and_checks": ["Plane-wave PAW DFT in VASP 6.6.1, at 520 eV, without spin–orbit coupling. rev-vdW-DF2 relaxed the crystal, with its cell and in its starting symmetry unless a mode at Γ proved clearly unstable, and the free molecule. r²SCAN-D4, r²SCAN+rVV10 and, in all but the dearest crystals, PBE0-D4 are single points on those structures. The compound is taken to stay this crystal and to evaporate whole: melting, other crystal forms, the loss of a ligand and decomposition weren't calculated, so a value doesn't show that it can be sublimed. In a check against measurements, rev-vdW-DF2 met our marks for enthalpies and temperatures, but missed our mark for changes between like compounds. They're mostly halides, carbonyls, cyclopentadienyls and β-diketonates, with no amide or alkoxide. Some vibrations, single points and gases' shapes were redone after its first scores. On 69 measured crystals the enthalpy's mean error was 13% in rev-vdW-DF2, 13% in r²SCAN-D4, 19% in r²SCAN+rVV10 and 11% in PBE0-D4, with biases of +8%, +3%, +17% and +3%. Part of that is the measurements', as two of one compound differ by 13% on average, in the 39 that have several. In rev-vdW-DF2 the change between 92 like pairs was off by 14 kJ/mol (81% of its mean size), with the right sign in 40 of the 53 changes of 10 kJ/mol or more. On 29, the kelvins at which a measured pressure is reached were off by 8%, 12%, 8% and 12%, in that order of methods, and the pressures by a mean 1.0, 1.6, 1.0 and 1.7 powers of ten. For the 16 metal-organics, hypothetical packings included, log10 of the calculated pressure over the measured one averaged +1.2, +1.9, +0.1 and +2.4, and 9 M(acac)3's entropies of sublimation were 12 to 20% too high, which r²SCAN+rVV10's high enthalpies offset. Hypothetical packings were off by 24% in 25 enthalpies and 15% in 6 temperatures, in rev-vdW-DF2. The worst temperature, ZrBr4's, was off by -44%."], "members": [{"member": "Al(C13H30N3S)(Me)2 in P2_1/c, COD 4320428", "rev-vdW-DF2": 112.0, "r²SCAN-D4": 98.6, "r²SCAN+rVV10": 113.2, "PBE0-D4": 94.7}, {"member": "Ga(C13H30N3S)(Me)2 in P2_1/c, hypothetical, packed as its analogue in COD 4320428", "rev-vdW-DF2": 110.2, "r²SCAN-D4": 99.4, "r²SCAN+rVV10": 112.8, "PBE0-D4": 96.4}, {"member": "In(C13H30N3S)(Me)2 in P2_1/c, hypothetical, packed as its analogue in COD 4320428", "note": "In is larger than Al, and has few and small ligands here, so the real compound may well form bridges, and be far less volatile.", "rev-vdW-DF2": 111.8, "r²SCAN-D4": 99.1, "r²SCAN+rVV10": 113.8, "PBE0-D4": 96.6}], "agreement": {"margin": 2.0, "all methods": {"on_each_member's_sign": {"agree": 3, "disagree": 0}, "on_each_pair's_order": {"agree": 0, "disagree": 0, "too_close_to_tell": 3}}, "r²SCAN-D4 against rev-vdW-DF2": {"on_each_member's_sign": {"agree": 3, "disagree": 0}, "on_each_pair's_order": {"agree": 0, "disagree": 0, "too_close_to_tell": 3}, "mean_difference": -12.3, "mean_absolute_difference_as_percent_of_the_mean_size": 11.0, "mean_absolute_difference_in_changes_between_members_as_percent_of_their_mean_size": null}, "r²SCAN+rVV10 against rev-vdW-DF2": {"on_each_member's_sign": {"agree": 3, "disagree": 0}, "on_each_pair's_order": {"agree": 0, "disagree": 0, "too_close_to_tell": 3}, "mean_difference": 1.93, "mean_absolute_difference_as_percent_of_the_mean_size": 1.7, "mean_absolute_difference_in_changes_between_members_as_percent_of_their_mean_size": null}, "PBE0-D4 against rev-vdW-DF2": {"on_each_member's_sign": {"agree": 3, "disagree": 0}, "on_each_pair's_order": {"agree": 0, "disagree": 0, "too_close_to_tell": 3}, "mean_difference": -15.4, "mean_absolute_difference_as_percent_of_the_mean_size": 13.9, "mean_absolute_difference_in_changes_between_members_as_percent_of_their_mean_size": null}}}]}